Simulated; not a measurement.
{"formula": "CuC6O6S2F4·6H2O", "space_group": "P-1", "property": "a calculation that gave no result", "of": {"calculation": "magnetocrystalline anisotropy", "settings": {"functional": "r2SCAN", "self-consistent": false}}, "method": {"name": "magnetocrystalline anisotropy, for the crystal as relaxed in r²SCAN+rVV10", "program": "dft"}, "notes": ["The remaining notes are on the crystal's structure and ground state.", "r²SCAN binds monovalent Cu in oxides too weakly against divalent Cu and the metal, by about 0.1 eV for each Cu atom in our test against measurement. So it makes Cu₂O unstable against CuO and Cu, though the real one is stable.", "Without a U, the gap in r²SCAN+rVV10 of a compound with moments on an open d shell can be several times too narrow.", "r²SCAN+rVV10 can choose the wrong magnetic order, or give one to a crystal that really has none."], "caution": "The crystal's structure or ground state is in some doubt; see the notes after the results.", "structure": {"cell": {"a": 4.983, "b": 7.439, "c": 10.542, "alpha": 88.27, "beta": 76.03, "gamma": 73.04}, "sites": [["Cu", "1a", 0, 0, 0], ["H", "2i", 0.0906, 0.2877, 0.0879], ["H", "2i", 0.1037, 0.681, 0.1028], ["H", "2i", 0.3088, 0.7818, 0.143], ["H", "2i", 0.3492, 0.1163, 0.1094], ["H", "2i", 0.4152, 0.031, 0.7517], ["H", "2i", 0.4109, 0.8174, 0.7621], ["C", "2i", 0.0392, 0.6509, 0.557], ["C", "2i", 0.1095, 0.3215, 0.5407], ["C", "2i", 0.1542, 0.472, 0.5989], ["O", "2i", 0.0858, 0.4818, 0.849], ["O", "2i", 0.2138, 0.7713, 0.0738], ["O", "2i", 0.2018, 0.1583, 0.057], ["O", "2i", 0.3966, 0.9305, 0.8112], ["O", "2i", 0.4835, 0.5831, 0.7162], ["O", "2i", 0.5142, 0.2524, 0.7198], ["S", "2i", 0.3258, 0.4455, 0.7313], ["F", "2i", 0.061, 0.8032, 0.6121], ["F", "2i", 0.2067, 0.1456, 0.5759]], "relaxed_in": "r²SCAN+rVV10", "starting_structure": "a measured one from the Crystallography Open Database"}, "ground_state": {"method": "r²SCAN+rVV10", "program": "dft", "energy_above_hull_meV_per_atom": 205, "magnetic_order": "ferromagnetic", "kind_of_order_is_decided_in_this_method": false}, "notes_on_the_results": {"notes": ["The anisotropy is not settled, since second variation couldn't be solved, and self-consistent runs alone aren't made for an order of so low a symmetry. The finest k-mesh has 30 points, with a smearing of 0.05 eV.", "The remaining notes are on the crystal's structure and ground state.", "Its volume ends 7% smaller than in the measured structure from which it began. The calculation leaves out thermal and zero-point expansion.", "The magnetic order is undecided, since the lowest states are too close to rank with confidence."]}, "run_times": {"this_calculation": ["r²SCAN single point with force-theorem magnetic anisotropy, stopped by an error (37 atoms, 30 k-points, spin-polarised): 67 s on 16 vCPUs (AMD EPYC).", "r²SCAN single point (37 atoms, 30 k-points, spin-polarised): 22 s on 16 vCPUs (AMD EPYC).", "pymatgen, Ewald sums of magnetic dipoles: 2 s on 4 vCPUs (AMD EPYC).", "Together these used 24 vCPU-minutes."]}}